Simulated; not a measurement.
{"formula": "Ti3InB", "space_group": "Pm-3m", "property": "orbital make-up of the electronic states", "method": {"name": "r²SCAN, with Löwdin's projections of the states", "program": "our DFT code", "known_error": "In our tests on 61 crystals, our DFT code and VASP agreed within 0.05 eV on a centre and 1 point on a share nine times in ten, but another choice of orbitals often changes a share by 10 to 60% of itself, and typically moves a centre by 0.1 eV, or by 0.3 for an early metal's d and 0.7 for a metal's p."}, "notes": ["Our DFT code projects the states on free atoms' orbitals, made orthogonal by Löwdin's method, and our own script averages over energy, so counts and shares are approximate.", "A shell's centre is the mean energy of the middle 80% of its filled states, over all its element's atoms, and its marks are the means around their 10% and 90% points. Its count includes its share of the bonds, so a formally empty shell has one too.", "Energies are from the Fermi level, and states are counted down to −17 eV. A shell may have gaps between its marks, so its centre is a mean and needn't be a level. Weight in a distant band can pull a mark far out, and the centre too.", "Densities of states are of both spins, and are converged to about 5%, except beside narrow peaks and in dips. Those at the Fermi level are averaged over about 0.1 eV, so beside a steep edge they take in its tail.", "The rest of the states lies in shells that aren't named, such as most elements' outer s, or in no orbital, as between the atoms. Most metals' empty p shells aren't projected on, so their neighbours' counts and shares take in part of that weight.", "These states are calculated without spin–orbit coupling, which would split In 5p."], "caution": "The crystal's structure or ground state is in some doubt; see the notes after the results.", "values": {"filled_shells": {"Ti 3d": {"electrons_per_atom": 2.8, "centre_eV": -1.76, "lower_mark_eV": -4.7, "upper_mark_eV": -0.4}, "In 5s": {"electrons_per_atom": 1.2, "centre_eV": -6.06, "lower_mark_eV": -7.0, "upper_mark_eV": -4.2}, "In 5p": {"electrons_per_atom": 2.7, "centre_eV": -2.15, "lower_mark_eV": -4.6, "upper_mark_eV": -1.3}, "B 2p": {"electrons_per_atom": 2.7, "centre_eV": -2.53, "lower_mark_eV": -4.4, "upper_mark_eV": -1.3}}, "states_at_the_fermi_level_per_eV_per_atom": 0.29, "mean_states_per_eV_per_atom_in_ranges_from_the_fermi_level": {"−1.5 to 0 eV": 0.7, "−0.3 to 0 eV": 0.51, "0 to 0.3 eV": 0.52, "0 to 1.5 eV": 0.97}, "shares_at_the_fermi_level_percent": {"Ti 3d": 93, "B 2p": 2, "the rest": 4}, "states_at_the_fermi_level_per_eV_per_atom_of_its_element": {"Ti 3d": 0.45, "In 5s": 0.0, "In 5p": 0.007, "B 2p": 0.029}}, "structure": {"cell": {"a": 4.32}, "sites": [["Ti", "3c", 0, 0.5, 0.5], ["In", "1a", 0, 0, 0], ["B", "1b", 0.5, 0.5, 0.5]], "relaxed_in": "r²SCAN", "starting_structure": "a calculated one, made by putting other elements into a structure from the Materials Project or the Crystallography Open Database and relaxing it with the learned potential PET-OMat"}, "ground_state": {"method": "r²SCAN", "program": "our DFT code", "energy_above_hull_meV_per_atom": 21, "magnetic_order": "antiferromagnetic"}, "notes_on_the_results": {"notes": ["Within 1.5 eV of the Fermi level the density of states, per eV and atom and averaged over about 0.1 eV, is highest (1.95) at +0.95 eV. It stays above half of that from +0.78 to +1.18 eV. Within 1.5 eV of the Fermi level it is lowest (0.23) at −0.85 eV.", "The remaining notes are on the crystal's structure and ground state.", "DFT often gives a metal weak moments that the real one lacks, so this one's may not be real.", "In its magnetic order, a distortion strains the crystal by up to 0.3%, which is averaged out in the structure that is given."]}, "run_times": {"this_property": ["Our DFT code, r²SCAN single point with density of states (10 atoms, 7×7×7 k-mesh, 13×13×13 k-mesh for the density of states, spin-polarised): 45 s on 16 vCPUs (AMD EPYC)."]}}